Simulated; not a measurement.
{"formula": "Ag3SiF7", "space_group": "Cm", "property": "surface energy and band edges", "of": {"face": "(0 2 1)", "terminations": ["half a plane of F, with F at 0.83 Å, F at 0.94 Å and Ag2Si at 1.52 Å beneath it as cut", "Ag, with F at 0.92 Å, half a plane of F at 1.31 Å and F at 2.13 Å beneath it as cut"]}, "method": {"name": "r²SCAN on a slab", "program": "dft"}, "notes": ["The cut isn't flat, but goes round some atoms.", "The cut breaks 19.1 Ag–F (2.30 to 2.65 Å) bonds per nm², besides 8.5 Ag–F (2.67 to 2.69 Å) contacts, for the two new faces together.", "The slab's two sides differ, so its energy and stress are their means, and any pair of numbers is in the order of the terminations.", "The slab is bare and stoichiometric. A learned potential (PET-OMat) chose its cut.", "The remaining notes are on the crystal's structure and ground state.", "r²SCAN puts Cu's and Ag's filled d levels too high, so such a compound's gap is typically 1 to 2 eV too narrow, and can close."], "caution": "Some of these results are doubtful; see the notes after them.", "values": {"mean_surface_energy_J_per_m2": null, "ionisation_energy_eV": null, "electron_affinity_eV": null}, "structure": {"cell": {"a": 7.152, "b": 7.198, "c": 5.945, "beta": 111.52}, "sites": [["Ag", "2a", 0, 0, 0], ["Ag", "4b", 0.0599, 0.2254, 0.4437], ["Si", "2a", 0.5027, 0, 0.9668], ["F", "2a", -0.0767, 0, 0.5881], ["F", "2a", 0.3993, 0, 0.1877], ["F", "2a", 0.6093, 0, 0.7573], ["F", "4b", 0.168, 0.3337, 0.1284], ["F", "4b", 0.3427, 0.1677, 0.8193]], "relaxed_in": "r²SCAN", "starting_structure": "a calculated one from the Alexandria database", "slab": {"atoms": 77, "thickness_A": 21.1, "surface_cell": {"a": 6.74, "b": 7.15, "gamma": 101.9}}}, "ground_state": {"method": "r²SCAN", "program": "dft", "energy_above_hull_meV_per_atom": 26, "magnetic_order": "none"}, "notes_on_the_results": {"notes": ["As cut, the slab has an electric field inside, from a polar cut or from charge that passes between its sides, and it wasn't relaxed. Another termination of this face needn't have one. Such a field tilts a slab's levels, and makes its energy depend on its thickness. So its figures are unreliable, and none is given as a value.", "The remaining notes are on the crystal's structure and ground state.", "The crystal's relaxation moved far from the starting structure."], "on_the_method": {"known_error": "None applies, since it gives no value."}}, "run_times": {"this_property": ["The learned potential PET-OMat, first guess at the structure, which DFT may not use (11 atoms): 11 s on 4 vCPUs (AMD EPYC).", "The learned potential PET-OMat, screening and relaxations of candidate slabs, 6 runs (at most 128 atoms): from 2.1 min (1 face) to 7.6 min (13 faces) on 16 vCPUs, summing to 22 min.", "r²SCAN single point, 26 runs: from 22 s (66 atoms, 12 k-points, cell with vacuum) to 9.8 min (77 atoms, 72 k-points, cell with vacuum) on 16 vCPUs, summing to 78 min.", "r²SCAN single point, 7 runs: from 15 s (11 atoms, 80 k-points) to 46 s (44 atoms, 6 k-points, cell with vacuum) on 4 vCPUs (Intel Xeon), summing to 2.5 min.", "r²SCAN relaxation in a fixed cell, 2 runs (9 k-points, cell with vacuum): 62 s (44 atoms, 12 steps) and 97 s (66 atoms, 9 steps) on 16 vCPUs (Intel Xeon).", "r²SCAN single point with band energies (66 atoms, 12 k-points, bands at 29 k-points, cell with vacuum): 2.4 min on 16 vCPUs (Intel Xeon).", "r²SCAN single point with band energies, 2 runs (11 atoms, bands at 1 k-point): 11 s (45 k-points) and 14 s (75 k-points) on 4 vCPUs (Intel Xeon).", "HSE06 single point with band energies (11 atoms, 75 k-points, bands at 2 k-points): 26 s on 16 vCPUs (Intel Xeon).", "HSE06 single point (44 atoms, 6 k-points, cell with vacuum): 2.1 min on 16 vCPUs (Intel Xeon).", "Together these used 29 vCPU-hours.", "These runs were for 10 cuts of its faces together."]}}